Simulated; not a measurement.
{"formula": "BaInF5", "space_group": "P2_1/c", "property": "orbital make-up of the electronic states", "method": {"name": "r²SCAN, with Löwdin's projections of the states", "program": "our DFT code", "known_error": "In our tests on 61 crystals, our DFT code and VASP agreed within 0.05 eV on a centre and 1 point on a share nine times in ten, but another choice of orbitals often changes a share by 10 to 60% of itself, and typically moves a centre by 0.1 eV, or by 0.3 for an early metal's d and 0.7 for a metal's p."}, "notes": ["Our DFT code projects the states on free atoms' orbitals, made orthogonal by Löwdin's method, and our own script averages over energy, so counts and shares are approximate.", "A shell's centre is the mean energy of the middle 80% of its filled states, over all its element's atoms, and its marks are the means around their 10% and 90% points. Its count includes its share of the bonds, so a formally empty shell has one too.", "What a shell has below the lowest energy that is counted, as in the 2s bands of N, O and F, is left out, so its count can be short.", "Energies are from the valence-band top, and states are counted down to −12 eV, or −17 for Ba 5p and In 5s. A shell may have gaps between its marks, so its centre is a mean and needn't be a level. Weight in a distant band can pull a mark far out, and the centre too.", "The shares of the highest filled and the lowest empty state are means over any states that are degenerate with them. Those within 0.3 eV can differ, since a flatter band nearby can outweigh that state.", "The empty d shell of Ba is projected on for the shares, and not for the counts.", "The d shell of Ba is wide enough to take in part of the neighbours' states, so its weight in the filled states can be too high.", "These states are calculated without spin–orbit coupling, which would split Ba 5p and In 5p.", "The remaining notes are on the crystal's structure and ground state.", "The gap of a halide in r²SCAN is typically 25 to 35% too narrow, by our tests."], "caution": "Some of these results are doubtful; see the notes after them.", "values": {"filled_shells": {"Ba 5p": {"electrons_per_atom": 5.9, "centre_eV": -8.14, "lower_mark_eV": -8.3, "upper_mark_eV": -7.0}, "In 5s": {"electrons_per_atom": 0.4, "centre_eV": -3.84, "lower_mark_eV": -4.4, "upper_mark_eV": -2.9}, "In 5p": {"electrons_per_atom": 0.5, "centre_eV": -2.22, "lower_mark_eV": -4.0, "upper_mark_eV": -1.2}, "F 2p": {"electrons_per_atom": 5.7, "centre_eV": -1.09, "lower_mark_eV": -2.9, "upper_mark_eV": -0.3}}, "shares_within_0.3_eV_of_the_valence_band_top_percent": {"F 2p": 97, "the rest": 3}, "shares_within_0.3_eV_of_the_conduction_band_bottom_percent": {"In 5s": 41, "F 2p": 13, "In 5p": 2, "the rest": 44}, "shares_of_the_highest_filled_state_percent": {"F 2p": 97, "the rest": 3}, "shares_of_the_lowest_empty_state_percent": {"In 5s": 39, "F 2p": 11, "In 5p": 1, "the rest": 49}}, "structure": {"cell": {"a": 7.588, "b": 7.707, "c": 15.619, "beta": 95.66}, "sites": [["Ba", "4e", 0.003, 0.1484, 0.363], ["Ba", "4e", 0.303, 0.6547, 0.4131], ["In", "4e", 0.1923, 0.1806, 0.1247], ["In", "4e", 0.4947, 0.1196, 0.3378], ["F", "4e", 0.0073, 0.5165, 0.604], ["F", "4e", 0.0243, 0.2006, 0.705], ["F", "4e", 0.0392, 0.1705, 0.5357], ["F", "4e", 0.3107, 0.6588, 0.2428], ["F", "4e", 0.3102, 0.5022, 0.907], ["F", "4e", 0.3109, 0.6999, 0.0693], ["F", "4e", 0.3165, 0.0455, 0.2301], ["F", "4e", 0.3314, 0.1707, 0.8487], ["F", "4e", 0.3555, 0.0804, 0.0401], ["F", "4e", 0.3984, 0.1386, 0.6499]], "relaxed_in": "r²SCAN", "starting_structure": "a calculated one from the Materials Project"}, "ground_state": {"method": "r²SCAN", "program": "our DFT code", "energy_above_hull_meV_per_atom": 21, "magnetic_order": "none"}, "notes_on_the_results": {"notes": ["The highest energy at which Ba 5p holds most of the states is −7.96 eV, and the next band begins 3.40 eV above that.", "The rest of the states lies in shells that aren't named, such as most elements' outer s, or in no orbital, as between the atoms. At the conduction-band bottom it is so large that the named shells are a poor description. Most metals' empty p shells aren't projected on, so their neighbours' counts and shares take in part of that weight.", "The remaining notes are on the crystal's structure and ground state.", "Learned potentials relaxed some other structures of this formula and put them higher, and DFT didn't calculate them, so one may still be lower."]}, "run_times": {"this_property": ["Our DFT code, r²SCAN single point with density of states, 2 runs (56 atoms, 48 k-points, 256-point k-mesh for the density of states): 5.2 to 6.0 min each on 16 vCPUs (AMD EPYC).", "Of these, the runs added for the analysis of the shells (methods run: r²SCAN) used 83 vCPU-minutes.", "Of these, the runs added for the analysis of the band edges (methods run: r²SCAN) used 97 vCPU-minutes.", "A calculation may also rest on runs that weren't added for it."]}}